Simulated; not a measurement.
{"formula": "Th3VN6", "space_group": "Cmc2_1", "property": "relaxed structure and formation energy", "method": {"name": "r²SCAN", "program": "our DFT code", "known_error": "On compounds other than oxides and halides in our tests, it missed measured formation enthalpies by 0.06 eV per atom and volumes by 1.6% on average. Its competing phases and elements may have used any of our builds. Put on one zero, their energies agreed within 0.13 meV per atom in nine of ten, but about one magnetic run in fifty ended in another state."}, "notes": ["A learned potential took the relaxation's first steps, and DFT finished it. No distortion of lower symmetry was looked for, except any that an order of spins or orbitals brings, so the crystal may be unstable against one.", "The values with spin–orbit coupling rest on a further run, with no atom moved and the spins started along c. All the others leave it out. In our tests on ThN and ThTe, the coupling raised the formation energy by 0.01 eV per atom in our DFT code, but by 0.06 and 0.03 in VASP.", "The hull is built from a list of measured and predicted phases of these elements, in the same method. Most of those were relaxed by a learned potential and then loosely by DFT, which in a few left the potential's cell as it was.", "In our tests the cohesive energies of 22 transition metals missed by 0.4 eV per atom on average, and a compound carries its elements' errors in proportion.", "In our tests the cohesive energies of Th to Cm missed by up to 1 eV per atom.", "The states at the Fermi level are averaged over about 0.1 eV.", "A label such as Th1 counts that element's sites, in the structure's order.", "The formation energy is relative to fcc Th, bcc V and N₂ molecules.", "Our list of phases has no other structure of this formula, so none was compared.", "Thorium has no stable isotope, so this crystal is radioactive."], "caution": "Some of these results are doubtful; see the notes after them.", "values": {"formation_energy_eV_per_atom": -1.606, "energy_above_hull_meV_per_atom": 8, "cohesive_energy_eV_per_atom": 6.73, "band_gap_eV": 0.0, "states_at_fermi_level_per_eV_per_atom": 0.33, "unenhanced_sommerfeld_coefficient_mJ_per_K2_per_mol_of_atoms": 0.78, "density_g_per_cm3": 8.81, "volume_Å3_per_atom": 15.66, "magnetic_order": "ferromagnetic", "kind_of_order_is_decided_in_this_method": true, "net_moment_μB_per_formula_unit": 1.0, "formation_energy_with_spin_orbit_eV_per_atom": -1.61, "band_gap_with_spin_orbit_eV": 0.0, "states_at_fermi_level_with_spin_orbit_per_eV_per_atom": 0.38, "dimensions_of_bonding": 3, "is_polar": true, "nearest_neighbours_Å": {"V–N": 1.78, "Th–N": 2.33}, "neighbours": {"Th1": "7 N at 2.41 to 2.58 Å, 1 V at 3.33 Å and 8 Th at 3.79 to 3.90 Å", "Th2": "7 N at 2.33 to 2.88 Å, 3 V (1 at 3.29, 1 at 3.69 and 1 at 3.72 Å) and 6 Th at 3.67 to 3.90 Å", "V": "4 N (1 at 1.78, 2 at 1.80 and 1 at 1.86 Å) and 7 Th at 3.29 to 3.72 Å [VN₄ tetrahedron, angles 100 to 118°]", "N1 and N3": "1 V at 1.80 to 1.86 Å and 3 Th at 2.43 to 2.58 Å", "N2": "1 V at 1.78 Å and 4 Th (2 at 2.67 and 2 at 2.88 Å)", "N4": "4 Th at 2.33 to 2.43 Å"}, "lowest_mixture_of_other_formulas": [{"formula": "Th2VN4", "space_group": "Cmce", "share_of_atoms": 0.7, "formation_energy_eV_per_atom": -1.69, "structure_is_by_analogy": true}, {"formula": "Th3N4", "space_group": "R-3m", "share_of_atoms": 0.233, "formation_energy_eV_per_atom": -1.84, "structure_is_from": "the Materials Project"}, {"formula": "N2", "space_group": "Pa-3", "share_of_atoms": 0.067, "formation_energy_eV_per_atom": -0.016, "structure_is_from": "the Materials Project"}], "energy_above_that_mixture_meV_per_atom": 8}, "structure": {"cell": {"a": 9.461, "b": 11.923, "c": 5.553}, "sites": [["Th", "4a", 0, 0.108, 0], ["Th", "8b", 0.1942, 0.3901, 0.0293], ["V", "4a", 0, 0.3043, 0.5742], ["N", "4a", 0, 0.2903, 0.2402], ["N", "4a", 0, 0.4416, 0.6989], ["N", "8b", 0.1461, 0.2399, 0.7288], ["N", "8b", 0.159, 0.0091, 0.2709]], "relaxed_in": "r²SCAN", "before_relaxation": {"source": "a calculated one from the Alexandria database", "space_group": "Cmc2_1", "cell": {"a": 9.425, "b": 11.85, "c": 5.631}, "sites": [["Th", "4a", 0, 0.106, 0], ["Th", "8b", 0.1955, 0.3915, 0.0292], ["V", "4a", 0, 0.3048, 0.5727], ["N", "4a", 0, 0.2888, 0.2405], ["N", "4a", 0, 0.4452, 0.6926], ["N", "8b", 0.1475, 0.2403, 0.7293], ["N", "8b", 0.1591, 0.0084, 0.2708]]}}, "notes_on_the_results": {"notes": ["Through its 7 N, Th1 shares edges with 8 Th and 1 V, and corners with 2 Th and 1 V. Through its 7 N, Th2 shares a face with 1 Th, edges with 5 Th and 1 V, and corners with 5 Th and 3 V. Through its 4 N, V shares edges with 3 Th, and corners with 7 Th.", "The relaxed crystal is itself among the listed phases, one from Alexandria.", "DFT often gives a metal weak moments that the real one lacks, so this one's may not be real."]}, "run_times": {"relaxation_and_ground_state": ["The learned potential PET-OMat, first guess at the structure, which DFT may not use (20 atoms): 11 s on 4 vCPUs (AMD EPYC).", "Our DFT code, r²SCAN single point (20 atoms, 32 k-points, spin-polarised): 52 s on 4 vCPUs (Intel Xeon).", "Our DFT code, r²SCAN single point, 16 runs: from 20 s (20 atoms, 175 k-points, light settings) to 3.8 min (40 atoms, 90 k-points, spin-polarised, light settings) on 16 vCPUs (Intel Xeon), summing to 19 min.", "Our DFT code, r²SCAN relaxation (20 atoms, 120 k-points, spin-polarised, 7 steps): 65 s on 16 vCPUs (Intel Xeon).", "Our DFT code, r²SCAN single point, 7 runs (spin-polarised, light settings): from 1.7 min (40 atoms, 90 k-points) to 11 min (40 atoms, 96 k-points) on 16 vCPUs (Intel Xeon), summing to 33 min.", "Our DFT code, r²SCAN single point with band energies, 2 runs (20 atoms, 360 k-points, spin-polarised): 84 s (bands at 31 k-points) and 1.9 min (bands at 150 k-points) on 16 vCPUs (Intel Xeon).", "Our DFT code, r²SCAN single point with density of states (20 atoms, 54 k-points, 432-point k-mesh for the density of states, spin-polarised): 44 s on 16 vCPUs (Intel Xeon).", "Our DFT code, r²SCAN+SOC single point with density of states (20 atoms, 54 k-points, 432-point k-mesh for the density of states): 83 s on 16 vCPUs (Intel Xeon).", "Together these used 16 vCPU-hours."]}}